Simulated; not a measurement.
{"formula": "Al2O3", "crystal": "Al2O3", "space_group": "R-3c", "property": "how much a point defect lowers the lattice thermal conductivity", "of": {"defect": "Hf on Al's site", "site": "12c (0, 0, 0.1482)", "charge": 0, "unpaired_electrons": 1, "guest's_distance_from_that_site_in_r²SCAN_Å": 0.17, "masses_amu": {"Hf": 178.5, "Al": 27.0}, "1e20_per_cm3_as_percent_of_the_atoms": 0.085}, "series": ["Defects on Al's site in Al2O3, at a charge of 0, as scatterers of heat", "Hf on Al's site in Al2O3, at each charge, as a scatterer of heat", "Hf on Al's site in different crystals, at a charge of 0, as a scatterer of heat"], "method": {"programs": "VASP 6.6.1 for the forces, phono3py 4.13 for three-phonon scattering and the Boltzmann equation, FourPhonon 1.3 for four-phonon scattering, and our own scripts for the sum over the three lowest branches, isotope scattering (by Tamura's formula), relaxations, force constants and T-matrix", "steps": ["The defect's spin and starting structure were taken from a separate search of ours in VASP, among several structures. By that search's energies in r²SCAN, set against HSE06's band edges, this is its stable charge for Fermi levels from 6.87 to 7.62 eV above the valence-band top, in a gap of 8.11 eV.", "It was relaxed in r²SCAN in supercells of 80 and 160 sites, and from r²SCAN's structure in HSE06 and in PBEsol in 80, each at that method's own lattice constants, with its spin held. Its distances and stretching constants are given for the large supercell in r²SCAN, and for the small one in the other two. ", "In each of those, force constants were calculated for the guest and its first neighbours, and for any far-moved or spin-bearing atoms and their neighbours, by moves of ±0.02 Å, with symmetry used for equivalent atoms. In r²SCAN's small supercell that was done for the nearest 11 atoms, out to about the second neighbours, and every method takes the outer ones' part from there. HSE06 and PBEsol take the change from the small supercell to the large one from r²SCAN. Further out, to about 8 Å, the change in the force constants comes from the defect's strain and the pure crystal's third-order constants.", "Each phonon's rate of scattering is the T-matrix's, which holds to all orders for one defect in an endless crystal (after Mingo and others, 2010). It's averaged over the defect's orientations, multiplied by the concentration, and added to the phonon's other rates. A rate that is given for a frequency is a weighted mean over the phonons within about 12% of it, each scaled to it as the fourth power (or within about 20% and as the square, for the pure crystal's). So near a sharp resonance it can be far from the rate at that very frequency. Mass and bonds interfere, so their separate parts don't add up to the whole. A resonance here is a frequency at which one scattering channel's phase shift rises through an odd multiple of π/2, where that channel scatters as strongly as it can. It may be sharp or very broad, and is counted only if the shift goes on by at least 0.1π before it falls back. The shifts are found with the crystal's spectrum smoothed over about 0.2% of its highest frequency, so a resonance that needs a sharper feature of that spectrum, such as a flat band's edge, isn't counted. In 200 tests on coarser grids of frequencies and wavevectors, 96% gave the same result within 3%. In the others the lowest resonance moved by up to 60%, or was found on only one grid.", "The pure crystal was relaxed in each method, at 0 K and with no thermal expansion. HSE06's was relaxed in r²SCAN with the hybrid's change in the forces and stress added, as found in a supercell of 80 atoms.", "Its harmonic force constants come from moving each atom by ±0.02 Å, in r²SCAN in a supercell of 160 atoms. HSE06's and PBEsol's are those, plus the method's own difference from r²SCAN in 80 atoms. Each supercell has one k-point, away from Γ, and a cutoff of 420 eV. The dipoles' long-range part has VASP's Born charges in PBEsol, and the electronic permittivity in r²SCAN from our DFT code. It's multiplied by 1.01 in HSE06 and 0.92 in PBEsol, as fitted to their distant force constants.", "Its third- and fourth-order constants were fitted to the forces in small, randomly shaken supercells, in r²SCAN and in PBEsol. HSE06 has no fit of its own. It takes r²SCAN's, with the third order multiplied by 0.99, the ratio of the two methods' cubic forces in one shaken supercell.", "The conductivity is the lattice's alone, with three-phonon, four-phonon and natural isotope scattering, and is a mean over directions unless one is named. Relaxation times were summed over a mesh of 2,535 wavevectors, except in the three lowest branches, which our own script summed over 6,000 distinct ones that crowd towards Γ. There the three- and four-phonon rates are interpolated, with the three-phonon ones near Γ calculated on meshes two and four times as fine. For longer waves than were calculated, both are taken to fall as the square of the frequency. What the full solution of the Boltzmann equation adds to the relaxation times' result was taken from a mesh of 441 wavevectors, and the tunnelling between branches was added."], "known_error": "This method missed our pass mark against measurements at 300 K. For 11 impurities that give few free carriers, r²SCAN's added thermal resistivity is typically off by a factor of 1.6, either way, where the mark was 1.5. The worst three are off by 2.5 to 3, and the conductivity itself typically by 22%. Of 21 pairs of their samples that differ clearly, 15 are in the right order. A twelfth impurity gave no result. No oxide is in that check. The change in the force constants is cut off beyond the nearest atoms, in every method alike. Against r²SCAN's own forces for a frozen sound wave, on ten dopants, that put the bonds' part of the scattering off by about 10% in the middle of the acoustic band, and by a typical factor of 1.5 (2.7 at worst) at the lowest frequencies tested, either way. Against published calculations of 12 defects, r²SCAN's added resistivity is within 40% for nine. For three shallow dopants it's about two to four times smaller than theirs, which we haven't explained."}, "results": {"r²SCAN": {"mean_conductivity_at_300_K_W_per_m_K": {"pure": 38.8, "1e17 per cm³": 38.8, "1e18 per cm³": 38.4, "1e19 per cm³": 35.9, "1e20 per cm³": 26.7, "1e21 per cm³": 12.2}, "defects_per_cm3_that_lower_it_by": {"a tenth": 1.5e+19, "half": 3.1e+20}, "with_1e20_defects_per_cm3": {"fall_at_300_K_percent": 31, "added_thermal_resistivity_at_300_K_m_K_per_kW": 12, "conductivity_at_300_K_with_part_of_the_scattering_W_per_m_K": {"the change of mass alone": 27.8, "the change of the bonds alone": 34.8}, "other_conductivities_W_per_m_K": {"across c, at 300 K": {"pure": 38.9, "with_defects": 26.8}, "along c, at 300 K": {"pure": 38.7, "with_defects": 26.5}, "at 200 K": {"pure": 76.0, "with_defects": 41.5}, "at 400 K": {"pure": 26.5, "with_defects": 20.2}, "at 600 K": {"pure": 16.7, "with_defects": 14.0}, "with boundaries that limit free paths to 20 nm, at 300 K": {"pure": 13.3, "with_defects": 11.1}, "with boundaries that limit free paths to 100 nm, at 300 K": {"pure": 22.5, "with_defects": 16.5}, "with boundaries that limit free paths to 1000 nm, at 300 K": {"pure": 32.2, "with_defects": 21.6}}, "below_which_half_of_the_heat_is_carried_by_relaxation_times_at_300_K": {"frequency_THz": {"pure": 5.1}, "free_path_nm": {"pure": 53}}, "mean_scattering_rates_of_phonons_at_300_K_per_ns": {"2 THz": {"by_the_defects": 5.0, "by_their_mass_alone": 3.8, "by_their_bonds_alone": 0.27, "in_the_pure_crystal": 33}, "3 THz": {"by_the_defects": 200, "by_their_mass_alone": 57, "by_their_bonds_alone": 1.3, "in_the_pure_crystal": 75}, "4 THz": {"by_the_defects": 430, "by_their_mass_alone": 550, "by_their_bonds_alone": 4.4, "in_the_pure_crystal": 130}, "6 THz": {"by_the_defects": 81, "by_their_mass_alone": 90, "by_their_bonds_alone": 40, "in_the_pure_crystal": 260}, "8 THz": {"by_the_defects": 88, "by_their_mass_alone": 71, "by_their_bonds_alone": 100, "in_the_pure_crystal": 360}, "12 THz": {"by_the_defects": 140, "by_their_mass_alone": 43, "by_their_bonds_alone": 120, "in_the_pure_crystal": 350}}}, "lowest_resonance": {"frequency_THz": 3.2}, "the_guest's_neighbours": [{"to": "3 O", "distance_Å": 2.01, "stretching_constant_eV_per_Å2": 11.9}, {"to": "3 O", "distance_Å": 2.18, "stretching_constant_eV_per_Å2": 7.1}], "Al's_neighbours_in_the_pure_crystal": [{"to": "3 O", "distance_Å": 1.85, "stretching_constant_eV_per_Å2": 6.7}, {"to": "3 O", "distance_Å": 1.97, "stretching_constant_eV_per_Å2": 1.5}], "principal_stiffnesses_against_moving_that_atom_alone_eV_per_Å2": {"Hf": [18.2, 32.9, 32.9], "Al in the pure crystal": [20.3, 23.0, 23.0]}}, "PBEsol": {"mean_conductivity_at_300_K_W_per_m_K": {"pure": 35.9, "1e17 per cm³": 35.9, "1e18 per cm³": 35.5, "1e19 per cm³": 33.3, "1e20 per cm³": 25.0, "1e21 per cm³": 11.5}, "defects_per_cm3_that_lower_it_by": {"a tenth": 1.5e+19, "half": 3.2e+20}, "with_1e20_defects_per_cm3": {"fall_at_300_K_percent": 30, "added_thermal_resistivity_at_300_K_m_K_per_kW": 12, "conductivity_at_300_K_with_part_of_the_scattering_W_per_m_K": {"the change of mass alone": 26.0, "the change of the bonds alone": 32.0}, "other_conductivities_W_per_m_K": {"across c, at 300 K": {"pure": 36.1, "with_defects": 25.2}, "along c, at 300 K": {"pure": 35.5, "with_defects": 24.5}, "at 200 K": {"pure": 69.5, "with_defects": 38.6}, "at 400 K": {"pure": 24.7, "with_defects": 18.9}, "at 600 K": {"pure": 15.6, "with_defects": 13.1}, "with boundaries that limit free paths to 20 nm, at 300 K": {"pure": 12.7, "with_defects": 10.6}, "with boundaries that limit free paths to 100 nm, at 300 K": {"pure": 21.2, "with_defects": 15.7}, "with boundaries that limit free paths to 1000 nm, at 300 K": {"pure": 29.9, "with_defects": 20.3}}, "below_which_half_of_the_heat_is_carried_by_relaxation_times_at_300_K": {"frequency_THz": {"pure": 5.0}, "free_path_nm": {"pure": 49}}, "mean_scattering_rates_of_phonons_at_300_K_per_ns": {"2 THz": {"by_the_defects": 6.5, "by_their_mass_alone": 4.5, "by_their_bonds_alone": 0.37, "in_the_pure_crystal": 36}, "3 THz": {"by_the_defects": 300, "by_their_mass_alone": 77, "by_their_bonds_alone": 1.9, "in_the_pure_crystal": 81}, "4 THz": {"by_the_defects": 320, "by_their_mass_alone": 510, "by_their_bonds_alone": 6.3, "in_the_pure_crystal": 140}, "6 THz": {"by_the_defects": 75, "by_their_mass_alone": 78, "by_their_bonds_alone": 69, "in_the_pure_crystal": 280}, "8 THz": {"by_the_defects": 89, "by_their_mass_alone": 67, "by_their_bonds_alone": 97, "in_the_pure_crystal": 360}, "12 THz": {"by_the_defects": 130, "by_their_mass_alone": 39, "by_their_bonds_alone": 120, "in_the_pure_crystal": 380}}}, "lowest_resonance": {"frequency_THz": 3.1}, "the_guest's_neighbours": [{"to": "3 O", "distance_Å": 2.01, "stretching_constant_eV_per_Å2": 11.5}, {"to": "3 O", "distance_Å": 2.17, "stretching_constant_eV_per_Å2": 6.7}], "Al's_neighbours_in_the_pure_crystal": [{"to": "3 O", "distance_Å": 1.86, "stretching_constant_eV_per_Å2": 6.4}, {"to": "3 O", "distance_Å": 1.97, "stretching_constant_eV_per_Å2": 1.6}], "principal_stiffnesses_against_moving_that_atom_alone_eV_per_Å2": {"Hf": [17.4, 31.0, 31.0], "Al in the pure crystal": [19.0, 21.7, 21.7]}}}, "agreement": "At 300 K, 1e20 of these defects per cm³ lower the mean conductivity by 31% in r²SCAN and 30% in PBEsol. So the methods agree closely on the added resistivity, whose largest value is 1.05 times the smallest. Beside that of the Al that it replaces, the guest's mean stiffness is 27% higher in r²SCAN and 27% higher in PBEsol. In r²SCAN and PBEsol the change of mass alone scatters more than that of the bonds. The lowest resonance is at 3.2 THz in r²SCAN and 3.1 THz in PBEsol.", "structure": {"host": {"cell_in_Å": {"r²SCAN": {"a": 4.754, "c": 12.98}, "HSE06": {"a": 4.751, "c": 12.973}, "PBEsol": {"a": 4.773, "c": 13.008}}, "sites_in_r²SCAN": [["Al", "12c", 0.0, 0.0, 0.1482], ["O", "18e", 0.3063, 0.0, 0.25]], "starting_structure": "a measured one from the Crystallography Open Database"}, "the_guest's_place_in_r²SCAN_as_fractions_of_the_cell": [0.0, 0.0, 0.135], "nearby_atoms_in_r²SCAN_in_Å_from_the_guest_with_x_along_a_and_y_in_the_plane_of_a_and_b": [["Hf", 0.0, 0.0, 0.0], ["O", 1.04, 1.58, -0.68], ["O", -1.89, 0.11, -0.68], ["O", 0.85, -1.69, -0.68], ["O", 1.54, 0.04, 1.53], ["O", -0.81, 1.32, 1.53], ["O", -0.74, -1.36, 1.53], ["Al", 0.0, 0.0, 2.79], ["Al", -2.45, 1.4, 0.67], ["Al", 0.01, -2.82, 0.67], ["Al", 2.44, 1.42, 0.67]]}, "notes": {"on all the methods": ["These values are for this defect alone, spread at random, with no clusters or precipitates. The higher concentrations may be far more than the crystal can dissolve.", "Scattering by the defect's spin, or by its hopping between equivalent distortions, is left out.", "Spin–orbit coupling is left out.", "In r²SCAN, the added resistivity at 1e20 per cm³ changes by 0.33% without the finest mesh of wavevectors, by relaxation times, and by 0.61% if the second neighbours' own force constants come from the strain alone.", "One of the pure crystal's shear moduli can be found from its long waves in two ways, which elasticity requires to agree. As speeds of sound, they differ by 7% in r²SCAN, probably from errors in the supercell's most distant force constants. ", "The pure crystal's own force constants and scattering rates were calculated once beforehand, in 304 core-hours, which the runs below leave out."], "on PBEsol": ["Force constants that should be equal differ from their mean by up to 0.72 eV/Å², or 3.8% of a host atom's stiffness, so they are rough.", "Its highest filled level lies only 0.37 eV below the lowest empty one of that spin. The force constants are sensitive to that gap, and phonons may also scatter by exciting the electrons, which is left out."]}, "run_times": ["r²SCAN relaxation in VASP (80 atoms): 519 s on 16 vCPUs (AMD EPYC).", "r²SCAN force constants in VASP, 2 runs (80 atoms): 492 to 2,254 s each on 16 vCPUs (AMD EPYC).", "the change in the force constants, and the supercell's stability, 4 runs: 1 to 2 s each on 4 vCPUs (AMD EPYC, Intel Xeon).", "r²SCAN relaxation in VASP (160 atoms): 1,417 s on 32 vCPUs (AMD EPYC).", "r²SCAN force constants in VASP, 3 runs (160 atoms): 978 to 2,238 s each on 32 vCPUs (AMD EPYC, Intel Xeon).", "the T-matrix, and the Boltzmann equation in phono3py, 3 runs: 172 to 232 s each on 16 vCPUs (AMD EPYC, Intel Xeon).", "the scattering's phase shifts, for any resonances, 3 runs: 56 to 65 s each on 16 vCPUs (AMD EPYC, Intel Xeon).", "HSE06 relaxation in VASP, 3 runs (80 atoms): 531 to 1,946 s each on 16 vCPUs (AMD EPYC, Intel Xeon).", "HSE06 single point, with the orbitals' phases, in VASP (80 atoms): 622 s on 16 vCPUs (Intel Xeon).", "HSE06 force constants in VASP, 7 runs (80 atoms): 3,178 to 6,719 s each on 16 vCPUs (AMD EPYC, Intel Xeon).", "PBEsol relaxation in VASP (80 atoms): 199 s on 16 vCPUs (AMD EPYC).", "PBEsol force constants in VASP (80 atoms): 1,167 s on 16 vCPUs (AMD EPYC)."]}